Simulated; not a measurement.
{"formula": "TcO3Cl", "space_group": "P2_1/c", "property": "spin–orbit splittings at the band edges", "method": {"name": "r²SCAN with spin–orbit coupling", "program": "dft", "known_error": "In our tests on 11 semiconductors with no atom heavier than tellurium, r²SCAN's split-off energies were typically 5% under the measured ones (in Carrier and Wei, arXiv:cond-mat/0403409), while its gaps are usually too narrow, and its spin splittings have had only one test against measurement (Sakano et al., arXiv:1205.3005)."}, "notes": ["The bands, and so the gap, were made self-consistent with spin–orbit coupling, with no atom moved.", "The crystal has an inversion, which with time reversal keeps every level twofold, so no band's spins are split.", "Coordinates of k are in the reciprocal axes of the conventional cell.", "The remaining notes are on the crystal's structure and ground state.", "In a crystal of molecules, the gap in r²SCAN+rVV10 was typically 35 to 45% narrower than by G₀W₀ in our tests."], "values": {"r²SCAN_gap_without_the_coupling_eV": 3.34, "r²SCAN_gap_with_the_coupling_eV": 3.33, "valence_top_at": "zone-boundary point k = (0.5, 0, 0)", "conduction_bottom_at": "Γ", "valence_spin_splitting_meV": 0, "valence_spin_splitting_coefficient_α_eV_Å": 0, "conduction_spin_splitting_meV": 0, "conduction_spin_splitting_coefficient_α_eV_Å": 0}, "structure": {"cell": {"a": 5.552, "b": 8.701, "c": 8.847, "beta": 123.05}, "sites": [["Tc", "4e", 0.0781, 0.2229, 0.274], ["O", "4e", 0.0782, 0.1598, 0.4538], ["O", "4e", 0.2096, 0.0974, 0.8189], ["O", "4e", 0.2627, 0.7294, 0.4042], ["Cl", "4e", 0.3497, 0.0666, 0.2292]], "relaxed_in": "r²SCAN+rVV10", "starting_structure": "a guess, made by putting other elements into another crystal's structure, and relaxing or resizing it with learned potentials"}, "ground_state": {"method": "r²SCAN+rVV10", "program": "dft", "energy_above_hull_meV_per_atom": 0, "magnetic_order": "none"}, "notes_on_the_results": {"notes": ["Without the coupling, neither edge is a threefold level that lies clear of the other bands, so no split-off energy is given."]}, "run_times": {"this_property": ["r²SCAN single point (20 atoms, 24 k-points): 18 s on 4 vCPUs (Intel Xeon).", "r²SCAN single point (20 atoms, 120 k-points): 4 s on 16 vCPUs (AMD EPYC).", "r²SCAN single point with band energies, 2 runs (20 atoms, 24 k-points): 10 s (bands at 30 k-points) and 20 s (bands at 74 k-points) on 16 vCPUs.", "r²SCAN single point with band energies (20 atoms, 24 k-points, bands at 20 k-points): 18 s on 4 vCPUs (Intel Xeon).", "r²SCAN+SOC single point with band energies (20 atoms, 24 k-points, with a search for the band edges over many further k-points): 36 s on 16 vCPUs (Intel Xeon).", "Together these used 21 vCPU-minutes."]}}